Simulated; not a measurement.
{"material": "A free film of tetragonal (P4₂/nmc) ZrO2 with (100) faces, 8 layers of cations thick, at its crystal's own lattice, with 3 × (HF taken up) on each face of the cell", "series": ["A free film of tetragonal (P4₂/nmc) ZrO2 with (100) faces, 8 layers of cations thick, at its crystal's own lattice, with both faces ended alike. What changes is the ending.", "A free film of a compound in the phase tetragonal (P4₂/nmc) with (100) faces, 8 layers of cations thick, at its crystal's own lattice, with 3 × (HF taken up) on each face of the cell. What changes is the compound.", "A free film of ZrO2 with faces that come from the fluorite cube's {110}, 8 layers of cations thick, at its crystal's own lattice, with 3 × (HF taken up) on each face of the cell. What changes is the phase and its face.", "A free film of tetragonal (P4₂/nmc) ZrO2 with (100) faces, 8 layers of cations thick, at its crystal's own lattice, with n × (HF taken up) on each face of the cell. What changes is the number n."], "method": "Plane-wave PAW DFT in VASP 6.6.1, with static nuclei and a 600 eV cutoff, on a neutral periodic film of Zr16O32F6H6 with 14 Å of vacuum and a dipole correction. It was cut from the crystal's r²SCAN+rVV10 structure (indexed on a cell of 3.595, 3.595 and 5.204 Å at 90.0°, 90.0° and 90.0°), with a face of 5.204 × 7.189 Å at 90.0°. Energies are on a 2×1 k-mesh that is shifted off Γ. Levels are on a 2×2 one with Γ, which can miss a band's edge, and so are HSE06's energies, as differences from r²SCAN+rVV10's. One-shot HSE06 is HSE06's energy and levels on r²SCAN+rVV10's orbitals, without self-consistency. There is no vibrational energy, substrate or electrode. The learned potential PET-MAD, with an electrostatic term of ours, relaxed 948 arrangements of a face on 2 cuts of the crystal, with the inside held, and then 64 whole films. It also relaxed 8 starts made from the forms that like films take at another thickness or strain, in a smaller cell or in a like compound. With steps from PET-MAD, r²SCAN+rVV10 relaxed 7 structures, and this is the lowest that keeps the phase. The others ended +0.07, +0.13, -0.23, +0.32, +0.42 and +0.48 eV from it. No larger cell was searched, and no other phase unless this film or a like one fell into it. Every atom was free, with no symmetry. The other functionals' values are single points on that structure and on its crystal's. By our own marks, a film keeps its phase if at most a twentieth of its middle layers' bonds break, as few are new, and as vectors they lie within 0.3 Å of the crystal's on average, and keep 40% of the differences between their lengths. A bond that moves by over 1.2 Å counts as broken.", "known_errors": ["We have no measured energy for this sort of ending.", "The crystals' ionisation energies in HSE06, one-shot or self-consistent, against 9 from photoemission on oxides and GaN: 7% off on average (our mark is 10%), and 3 are too large in size; the changes between them are 71% off (mark 50%), and 24 of 27 go the right way. This missed our marks.", "A search with twice the effort, from another seed, found a lower form, by over 0.02 J/m², in 3 of 34 films with an ending or moved ions that keep their phase. The largest gain was 0.09 J/m², or 8% of their mean surface energy.", "The records give the forms so found, but a film with no such start may have missed as much.", "With hydrogen on the faces, the levels depend on which of several nearly tied arrangements is lowest. In 33 of our first 94 watered films with several forms, those within 0.1 eV of each other differed by over 0.5 eV in the vacuum's step, and by up to 1.9 eV, or 30% of an ionisation energy.", "In PBEsol, Quantum ESPRESSO's energies for each area differ from VASP's by 1.1% on average, in 82 of our bare films.", "On average over the 319 of our bare ZrO2 films that had both, one-shot HSE06 differs from self-consistent HSE06 by 0.2% in the energy for each area, +0.05 eV (+0.6%) in the ionisation energy and +0.12 eV (+2.4%) in the gap."], "doubts": ["It was cut through a plane of cations, which left at least one face grooved or stepped, with its outer plane only partly filled. Its layers here are equal groups of cations in order of their heights as cut, and one may span two planes.", "Some of these results are doubtful; see the notes after them."], "thickness_at_the_crystal's_density_nm": 1.44, "r²SCAN+rVV10_phase": "Of the 96 bonds that its middle has as cut, it has broken 0, and it has made 0 new. As vectors they lie 0.06 Å from the crystal's, and have 94% of the differences between their lengths. The coordination there is 6.6. So it keeps its phase. It is only metastable, as another film that was found lies 0.23 eV a cell (15 meV per cation) lower in r²SCAN+rVV10, at the same lattice. Of the 96 bonds that that one's middle has as cut, it has broken 10, and it has made 0 new. As vectors they lie 0.51 Å from the crystal's, and have 4% of the differences between their lengths. The coordination there is 6.3. So it has left its phase, as it was cut. Of the compound's crystals that we calculated, each turned and strained to fit, the nearest to its middle is tetragonal (P4₂/nmc), with the atoms a root-mean-square 0.22 Å off, and the next is cubic P-43m (the rhombohedral R3m phase before any strain), at 0.28 Å. That is no close fit.", "energies": {"about": "The film's energy over that of its crystal and the gases, for the area of its two faces, so it's their mean. The cell takes up 6 HF, as free molecules at 0 K.", "surface_energy_J_per_m2": {"r²SCAN+rVV10": -0.829, "r²SCAN": -0.938, "PBEsol": -0.814, "LDA": -0.996, "one-shot HSE06": -0.838}, "the_compound's_usual_phase": "monoclinic (P2₁/c)", "the_film's_energy_over_that_phase's_crystal_and_the_gases_meV_per_cation": {"r²SCAN+rVV10": -181.1, "r²SCAN": -194.0, "PBEsol": -159.0, "LDA": -236.0, "one-shot HSE06": -148.0}, "its_own_crystal's_part_of_that_meV_per_cation": {"r²SCAN+rVV10": 60.9, "r²SCAN": 79.8, "PBEsol": 78.7, "LDA": 54.7, "one-shot HSE06": 96.6}, "coverage": "8.02 × (HF taken up) per nm²", "energy_of_the_change_from_the_bare_film_eV": {"for": "each (HF taken up)", "r²SCAN+rVV10": -1.877, "r²SCAN": -1.751, "PBEsol": -1.563, "LDA": -1.912, "one-shot HSE06": -1.559, "methods_agree_on_the_sign": "yes"}}, "r²SCAN+rVV10_stress": {"about": "The film's stress beyond its crystal's, as the mean of its two faces. It's positive where a face would shrink, and x is along the cell's first axis.", "surface_stress_N_per_m": {"xx": 0.63, "yy": 0.0, "xy": -0.01}}, "levels_eV": {"the_top's_vacuum_over_the_bottom's": {"r²SCAN+rVV10": 0.0, "r²SCAN": 0.0, "PBEsol": 0.0, "LDA": 0.0}, "about_the_edges": "Against the vacuum beside each face. The film's own edges are its last filled and first empty levels, wherever in the film they lie. The crystal's edges are those of the bulk, placed by the mean potential at the middle layers' cations, so they leave out surface states and confinement.", "the_film's_own_edges": {"r²SCAN+rVV10": {"top": {"ionisation_energy": 7.75, "electron_affinity": 3.0}, "bottom": {"ionisation_energy": 7.75, "electron_affinity": 3.0}, "gap": 4.75}, "one-shot HSE06": {"top": {"ionisation_energy": 8.49, "electron_affinity": 2.51}, "bottom": {"ionisation_energy": 8.49, "electron_affinity": 2.51}, "gap": 5.99}}, "the_crystal's_edges": {"r²SCAN+rVV10": {"top": {"ionisation_energy": 7.74, "electron_affinity": 3.15}, "bottom": {"ionisation_energy": 7.74, "electron_affinity": 3.16}, "gap": 4.58}, "one-shot HSE06": {"top": {"ionisation_energy": 8.45, "electron_affinity": 2.67}, "bottom": {"ionisation_energy": 8.46, "electron_affinity": 2.67}, "gap": 5.79}}}, "r²SCAN+rVV10_structure": {"about": "Coordinations are Hoppe's effective ones, with their weighted bond lengths. An anion's charge is Bader's, with its hydrogens'. A face's anions are those down to 1.2 Å under its outer layer of cations.", "space_group_within_0.05_A": "Pma2", "its_cut_leaves_two_like_faces": true, "the_crystal": {"coordination": 6.7, "bond_A": 2.156, "bader_charge_e": 2.69, "anions": ["8 O on 4 cations at 2.23 Å, -1.34 e"]}, "layers_of_cations_from_the_top": {"coordination": [6.7, 7.2, 6.4, 6.7, 6.7, 6.4, 7.2, 6.7], "bond_A": [2.13, 2.177, 2.142, 2.159, 2.159, 2.142, 2.177, 2.129], "bader_charge_e": [2.75, 2.72, 2.68, 2.69, 2.69, 2.68, 2.72, 2.75]}, "each_face's_anions_and_any_foreign_ones_inside": {"top": ["1 F on 1 cation at 1.93 Å, -0.72 e", "2 F on 2 cations at 2.18 Å, -0.78 e", "1 O on 3 cations at 2.09 Å, -1.27 e", "2 O on 4 cations at 2.21 Å, -1.34 e", "2 OH on 2 cations at 2.17 Å, -0.67 e", "1 OH on 3 cations at 2.34 Å, -0.69 e"], "bottom": ["1 F on 1 cation at 1.93 Å, -0.72 e", "2 F on 2 cations at 2.18 Å, -0.78 e", "1 O on 3 cations at 2.09 Å, -1.27 e", "2 O on 4 cations at 2.21 Å, -1.34 e", "2 OH on 2 cations at 2.17 Å, -0.67 e", "1 OH on 3 cations at 2.34 Å, -0.69 e"]}, "cell_A": [[5.204, 0.0, 0.0], [0.0, 7.189, 0.0], [0.0, 0.0, 32.0]], "fractional_positions": {"F": "0.4633 0.0000 0.7807; 0.3181 0.2592 0.7176; 0.3185 0.7405 0.7176; 0.3177 0.2404 0.2824; 0.3169 0.7590 0.2823; 0.4628 0.4993 0.2193", "H": "0.8903 0.7620 0.7536; 0.8913 0.2371 0.7536; 0.5777 0.4997 0.6969; 0.5769 0.0001 0.3032; 0.8900 0.7373 0.2464; 0.8893 0.2618 0.2464", "O": "0.8215 0.8000 0.7271; 0.8212 0.2001 0.7271; 0.6942 0.4998 0.6733; 0.2146 0.9999 0.6700; 0.7170 0.0000 0.6652; 0.1775 0.4999 0.6604; 0.7953 0.7352 0.6130; 0.7952 0.2646 0.6129; 0.2954 0.2429 0.6118; 0.2955 0.7569 0.6117; 0.1968 0.4999 0.5573; 0.6998 0.9999 0.5567; 0.6914 0.5000 0.5555; 0.1935 0.9999 0.5552; 0.2958 0.7499 0.5000; 0.7963 0.2498 0.5000; 0.2958 0.2499 0.5000; 0.7963 0.7499 0.5000; 0.1933 0.4999 0.4449; 0.6912 0.9999 0.4445; 0.6995 0.4999 0.4433; 0.1966 0.9999 0.4428; 0.2950 0.7429 0.3883; 0.2951 0.2568 0.3883; 0.7948 0.2353 0.3871; 0.7947 0.7644 0.3871; 0.1768 0.9998 0.3397; 0.7161 0.4999 0.3348; 0.2138 0.4999 0.3300; 0.6935 0.9999 0.3268; 0.8200 0.7002 0.2729; 0.8207 0.3000 0.2729", "Zr": "0.5038 0.9999 0.7207; 0.0044 0.7490 0.6685; 0.0043 0.2508 0.6685; 0.4907 0.4999 0.6129; 0.4978 0.9999 0.6116; 0.9947 0.7485 0.5564; 0.9948 0.2512 0.5564; 0.4953 0.9999 0.5002; 0.4953 0.4999 0.4999; 0.9945 0.2485 0.4436; 0.9945 0.7512 0.4436; 0.4974 0.4999 0.3885; 0.4901 0.9998 0.3871; 0.0037 0.2489 0.3315; 0.0035 0.7508 0.3315; 0.5029 0.4998 0.2793"}}, "notes_on_the_results": {"doubts": ["It lies on another cut of the crystal than the one that breaks the fewest bonds, on which it ended higher or left its phase. Like films may lie on either cut, and a difference between them can be mainly due to that.", "No barrier towards the lower film was calculated, so this one may only rest on a shoulder on the way there.", "The bare film leaves this phase, so the energy of the change from it includes that, and is only rough. "]}, "run_times": ["a crystal's r²SCAN+rVV10 relaxation in VASP, with steps from PET-MAD, 10 runs (12 to 24 atoms): 274 to 1,537 s each on 16 vCPUs (AMD EPYC, Intel Xeon).", "a search of the faces with the learned potential PET-MAD, 6 runs (48 to 60 atoms): 190 to 545 s each on 16 vCPUs (AMD EPYC, Intel Xeon).", "a film's r²SCAN+rVV10 relaxation in VASP, with steps from PET-MAD, 16 runs (48 to 60 atoms): 285 to 2,186 s each on 16 vCPUs (AMD EPYC, Intel Xeon).", "relaxations with the learned potential PET-MAD, 6 runs (48 to 60 atoms): 50 to 116 s each on 8 vCPUs (AMD EPYC, Intel Xeon).", "a film's single points in VASP, in r²SCAN+rVV10, r²SCAN, PBEsol and the LDA, with Bader's charges by critic2, 2 runs (48 to 60 atoms): 654 to 830 s each on 16 vCPUs (AMD EPYC, Intel Xeon).", "a film's one-shot HSE06 single point in VASP, after one in r²SCAN+rVV10, 2 runs (48 to 60 atoms): 587 to 936 s each on 16 vCPUs (Intel Xeon).", "a crystal's single points in VASP, in r²SCAN+rVV10, r²SCAN, PBEsol and the LDA, with Bader's charges by critic2 (12 atoms): 193 s on 8 vCPUs (AMD EPYC).", "a crystal's one-shot HSE06 single point in VASP, after one in r²SCAN+rVV10, 3 runs (12 atoms): 183 to 250 s each on 8 vCPUs (AMD EPYC).", "a crystal's single points in VASP, in r²SCAN+rVV10, r²SCAN, PBEsol and the LDA, with Bader's charges by critic2, 2 runs (12 atoms): 155 to 179 s each on 16 vCPUs (AMD EPYC).", "a film's HSE06 single point in VASP, after one in r²SCAN+rVV10 (48 atoms): 3,158 s on 32 vCPUs (AMD EPYC).", "a crystal's HSE06 single point in VASP, after one in r²SCAN+rVV10 (12 atoms): 925 s on 32 vCPUs (AMD EPYC).", "a molecule's r²SCAN+rVV10 relaxation in VASP, and its single points in the other functionals (2 atoms): 496 s on 16 vCPUs (AMD EPYC).", "a crystal's r²SCAN+rVV10 relaxation in VASP, with steps from PET-MAD, 2 runs (12 atoms): 330 to 446 s each on 8 vCPUs (Intel Xeon)."]}